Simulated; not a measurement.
{"property": "capture of carriers at a defect's level", "host": "α-quartz SiO₂", "formula": "SiO2", "space_group": "P3_221", "defect": "S on a site of O next to an interstitial K", "symbol": "S_O–K_i", "level": "(+1/0)", "series": ["Capture at the levels of S_O–K_i in α-quartz SiO₂", "Capture at the (+1/0) level of S_O in α-quartz SiO₂, alone and with a neighbouring defect", "Capture at the (+1/0) level of K_i in α-quartz SiO₂, alone and with a neighbouring defect"], "method": "Every value is calculated by DFT, and not measured, in our plane-wave PAW DFT code. Each is under its method's name: the screened hybrid HSE06; DD-r²SCAN, which is r²SCAN with a share of 1/ε∞ = 0.417 of unscreened exact exchange; the middle-range hybrid HISS; or plain r²SCAN, whose gap is too narrow. The cell has 144 sites, on r²SCAN's lattice, with one mean-value k-point and smooth cutoffs centred on 510 eV (HSE06 and HISS) and 540 eV (DD-r²SCAN and r²SCAN). Each charge's start came from a search of many sites, shapes and spins in r²SCAN and HSE06, on an earlier build. HSE06 relaxed those starts. To find two states that a downhill path joins, one charge's structure is then given the other charge and relaxed. Each method relaxed both states at those spins, and followed each along the line through the minima, with closed shells kept unpolarised. Lower electronic states were searched for at both minima's structures, and not at the other points. The points take a looser SCF tolerance than the default, which moved a test's energy by under 0.2 meV. Where the carrier leaves its orbital on the defect, the difference of the two curves is extended as a straight line. Levels have Kumagai and Oba's correction (Phys. Rev. B 89, 195205), and count from that method's own band edges. The ions beyond the cell are added, as a second vibration that a point charge displaces, to the relaxation energies, Huang–Rhys factors, light, barriers and cross-sections. Cross-sections follow Alkauskas, Yan and Van de Walle (Phys. Rev. B 90, 075202), on each method's anharmonic curves. All take HSE06's electron–phonon coupling with the bands within 26 meV of the edge, uncorrected for the cell's charge, and a point charge's Sommerfeld factor at HSE06's harmonic mean mass. That analysis is by our own code. There is no spin–orbit coupling, dispersion term, vibrational entropy or narrowing of the gap by vibrations.", "lab_check": {"result": "This kind missed most of the marks that were set before it was compared with measurements. Only its levels passed. The figures are HSE06's, mostly for Si, Ge and GaN, and no gate oxide or silicon nitride was checked.", "levels": "Passed in HSE06 and DD-r²SCAN, and missed in the other two. 55 of 57 were found, and missed by 0.13 eV on average (10% of the gap), and by up to 0.67. DD-r²SCAN's missed by 0.13, HISS's by 0.18 and r²SCAN's by 0.28. Differences within a host missed by 0.14 eV, which is 90% of their mean size, though those over 0.2 eV had the right sign in 93% of pairs. The only three in oxides (Ga₂O₃ and ZnO) were all about 0.4 eV too shallow (34 to 71% of their depth). HSE06's gaps of GaN and AlN are 8% too narrow, and the other hybrids' 5 to 16% too wide. Oxides' gaps may be further off.", "relaxation_energies": "Missed. 20 were too large by 0.17 eV on average (53% of the measured mean), as an offset and not a factor, and the other hybrids' were larger still. In GaN about 0.07 eV of that comes from how the measured ones are defined. Changes within a host were good to 28%, and those over 0.1 eV had the right sign in 96% of pairs. Ten phonon energies were 37% too low, largely as they leave out the ions beyond the cell.", "light": "Missed. All 16 energies were too low, by 0.45 eV on average (17%; DD-r²SCAN's missed by 12% and HISS's by 11%) and by up to 1.3 in ZnO, though changes over 0.2 eV within a host all had the right sign. Ten widths in GaN were within 11% on average, but their order was unreliable.", "cross_sections": "Missed badly. 30 of 44 got a value. The 16 that release under three times their relaxation energy were off by a median factor of 10, and by up to 10⁵. The other 14 were off by a median factor of about 6,000, and by up to 10¹⁰ or more, nearly all too low, as were all 7 at attractive centres.", "barriers": "Missed. The cross-sections' own had a value for only 11, which missed by 0.02 eV on average, or as much as their size. Of the 16 classical barriers on the curves, 8 were under 0.1 eV, and the rest were 0.12 to 2.3 eV. So a high barrier or a small cross-section here doesn't show that the real capture is slow."}, "known_error": "A random sample, of 69 levels of 25 defects, was repeated in HSE06 in a cell about twice as large, at one k-point. In gaps over 2 eV the levels moved by 0.3% of the gap on average, the relaxation energies by 1.5% of their mean and the barriers by 5% of theirs. In narrower gaps those were 1.3%, 7% and 27%, the last mostly in a few cases. Cross-sections typically moved under twofold, but at worst by over 10⁵ (in Ge). By the later, fuller set of those repeats, about one in nine distances between the minima, and one in seven Huang–Rhys factors, moved by 10% or more. Searching 26 crossings in all coordinates changed their barriers by about 20% of their mean, and lowered 5 by over 0.1 eV. In a small cell, VASP's HSE06 repeated 172 sums of the two relaxation energies to 0.3% of their mean in the wider gaps, and to 0.5% in the narrower. In one more it ended in another electronic state, and was 55% higher. A barrier that rests on an extended curve is rough. Searching 61 defects again, with three times the random moves, found a lower state at 7 of their 183 stable charges (4%).", "definitions": "Q is the mass-weighted distance along the straight line from the higher charge's minimum (x = 0) to the lower's (x = 1). A charge's relaxation energy is its energy at the other's structure above its own minimum. Its phonon energy is from the cell's curvature along Q about that minimum, and its Huang–Rhys factor counts the phonons in its relaxation. A barrier on the curves is the least classical energy at which the two states meet, with the carrier at its band's edge. Tunnelling or a crossing off the line can make a real activation energy far lower, and a repulsive centre's field adds to it. Marcus's is (released − λ)²/4λ, for the mean relaxation energy λ, where the two are within twofold. A capture is inverted if it releases more than the final charge's relaxation energy. Light's energies are vertical ones, between the level and that band's edge. They're given where they lie in the gap and both charges keep the carrier on the defect, and don't show that it glows. A width is at half height, for a Gaussian. It takes one vibration along the line for all those in the cell, and so is narrower than they would give wherever soft and stiff ones both take part. A cross-section is for direct capture by many phonons alone, into one final structure, and is the coefficient over √(3kT/m), with the density-of-states mass. It leaves out capture through excited or hydrogen-like states, other vibrations, Auger capture and light, so a real one can be far larger. The carrier is taken to be in its band, though many oxides trap holes by themselves. A host's atom between the sites, with an empty site beside it, has sometimes just swung aside by about 1 Å, with its bonds whole. A small v is a vacancy.", "notes_with_values_in_HSE06_unless_they_name_another_method": ["Some of these results are doubtful; see the notes after them."], "band_gap_eV": {"HSE06": 7.82, "DD-r²SCAN": 10.58, "HISS": 8.97, "r²SCAN": 6.61}, "level_above_valence_band_eV": {"HSE06": 7.11, "DD-r²SCAN": 8.77, "HISS": 7.9, "r²SCAN": 6.15}, "distance_between_the_minima_u½Å": {"HSE06": 8.71, "DD-r²SCAN": 8.71, "HISS": 8.92, "r²SCAN": 8.49}, "longest_move_of_an_atom_Å": {"HSE06": 1.09, "DD-r²SCAN": 1.08, "HISS": 1.09, "r²SCAN": 1.08}, "part_of_each_relaxation_energy_from_ions_beyond_the_cell_eV": 0.33, "states": [{"charge": 1, "net_spin_μB": 0, "structure_in_HSE06": "One K lies between the sites, with 7 O at 2.41 to 2.91 Å, 1 S at 2.84 Å and 2 Si at 2.89 to 2.99 Å. One S lies 0.62 Å from a 2-fold site of O, with 2 Si at 2.10 to 2.11 Å and 1 K at 2.84 Å. Those two atoms are 2.84 Å apart.", "relaxation_energy_eV": {"HSE06": 4.64, "DD-r²SCAN": 4.88, "HISS": 4.88, "r²SCAN": 4.43}, "phonon_energy_meV": {"HSE06": 42, "DD-r²SCAN": 42, "HISS": 41, "r²SCAN": 42}, "Huang_Rhys_factor": {"HSE06": 110.0, "DD-r²SCAN": 110.0, "HISS": 110.0, "r²SCAN": 100.0}}, {"charge": 0, "net_spin_μB": 1, "structure_in_HSE06": "One Si lies between the sites, with 3 O at 1.59 to 1.65 Å. One K lies between the sites, with 8 O at 2.45 to 3.09 Å, 1 S at 2.74 Å and 3 Si at 2.94 to 3.15 Å. One S lies 0.86 Å from a 2-fold site of O, with 1 Si at 2.00 Å and 1 K at 2.74 Å. A 4-fold site of Si is empty, 1.32 Å from the Si, 2.38 Å from the K and 1.99 Å from the S. Only an atom's twelve nearest neighbours are counted, and others may be as near as the last.", "relaxation_is_a_rough_one_from_an_extended_curve_in": "HSE06, DD-r²SCAN, HISS and r²SCAN", "relaxation_energy_eV": {"HSE06": 2.58, "DD-r²SCAN": 3.06, "HISS": 3.31, "r²SCAN": 2.92}, "phonon_energy_meV": {"HSE06": 29, "DD-r²SCAN": 30, "HISS": 30, "r²SCAN": 30}, "Huang_Rhys_factor": {"HSE06": 80.0, "DD-r²SCAN": 92.0, "HISS": 100.0, "r²SCAN": 90.0}}], "electron_capture": {"reaction": "S_O–K_i(+1) + e⁻ → S_O–K_i(0)", "centre": "attractive", "energy_released_eV": {"HSE06": 0.71, "DD-r²SCAN": 1.81, "HISS": 1.08, "r²SCAN": 0.46}, "barrier_rests_on_an_extended_curve_in": "HSE06, DD-r²SCAN, HISS and r²SCAN", "barrier_on_the_curves_eV": {"DD-r²SCAN": "0.3 to 0.5, by where the extension begins"}, "Marcus's_barrier_eV": {"HSE06": 0.58, "DD-r²SCAN": 0.29, "HISS": 0.56, "r²SCAN": 0.7}, "absorbed_light_that_frees_the_carrier_eV": {"HSE06": 5.35, "DD-r²SCAN": 6.69, "HISS": 5.96, "r²SCAN": 4.89}, "doubts_on_the_cross_section": "An attractive centre often captures much faster through its hydrogen-like states.", "direct_multiphonon_cross_section_at_300_K_cm²": {"HSE06": "under 1e-24", "HISS": "under 1e-24", "r²SCAN": "under 1e-24"}, "in_HSE06": {"coupling_eV_per_u½Å": 0.057, "coupling_taken_at": "S_O–K_i(0)", "Sommerfeld_factor_at_300_K": 25.0}}, "hole_capture": {"reaction": "S_O–K_i(0) + h⁺ → S_O–K_i(+1)", "centre": "neutral", "energy_released_eV": {"HSE06": 7.11, "DD-r²SCAN": 8.77, "HISS": 7.9, "r²SCAN": 6.15}, "barrier_on_the_curves_eV": {"DD-r²SCAN": "over 2.5", "HISS": "over 2.5"}, "Marcus's_barrier_eV": {"HSE06": 0.85, "DD-r²SCAN": 1.45, "HISS": 0.88, "r²SCAN": 0.42}, "emitted_light_eV": {"HSE06": 2.47, "DD-r²SCAN": 3.89, "HISS": 3.01, "r²SCAN": 1.72}, "its_width_at_0_K_eV": {"HSE06": 0.6, "DD-r²SCAN": 0.65, "HISS": 0.63, "r²SCAN": 0.57}, "direct_multiphonon_cross_section_at_300_K_cm²": {"HSE06": "under 1e-24", "DD-r²SCAN": "under 1e-24", "HISS": "under 1e-24", "r²SCAN": 4.4e-23}, "in_HSE06": {"coupling_eV_per_u½Å": 0.0049, "coupling_taken_at": "S_O–K_i(0)", "Sommerfeld_factor_at_300_K": 1.0}}, "agreement_between_methods": {"the_level_lies": {"in the gap's upper half": "HSE06, DD-r²SCAN, HISS and r²SCAN"}, "the_lower_barrier_on_the_curves_is": {"the electron's": "HSE06, HISS and r²SCAN"}, "the_electron's_capture_is": {"not inverted": "HSE06, DD-r²SCAN, HISS and r²SCAN"}, "the_hole's_capture_is": {"inverted": "HSE06, DD-r²SCAN, HISS and r²SCAN"}, "range_of_λ_among_the_hybrids_as_percent_of_its_mean": 12}, "atoms_in_HSE06": {"orbital_that_takes_the_carrier": "By Löwdin's projections at x = 0.5 and one k-point, which can make like atoms differ, it has 53% on Si1 (mostly p), 7% on O4 (mostly p), 7% on K1 (mostly s), 7% on O3 (mostly p) and 6% on O5 (mostly s), and 3% on the half of the atoms that is furthest from the defect.", "bonds_and_near_distances_that_change_most_Å_from_+1_to_0": ["Si1–S1 2.100 → 3.190", "O2–K1 2.782 → 3.431", "O4–K1 3.535 → 3.088", "O1–K1 2.592 → 2.904", "O3–K1 2.887 → 2.586", "O6–K1 3.309 → 3.041"], "columns": "atom | place at x = 0, in Å from the defect's middle | move to x = 1, in Å | moments at x = 0 and 1, in μB | Bader charges likewise", "nearest_atoms": ["K1 | -0.27 -0.78 1.16 | 0.34 -0.13 -0.51 | 0.00 0.00 | 0.83 0.83", "S1 | 0.27 0.78 -1.16 | 0.16 0.19 -0.17 | 0.00 0.00 | -1.44 -1.40", "Si1 | 1.59 -0.82 -1.49 | 0.72 -0.73 -0.37 | 0.00 0.56 | 3.24 2.56", "O1 | 0.40 -2.00 3.34 | -0.10 0.12 0.03 | 0.00 0.00 | -1.67 -1.67", "O2 | -2.40 -0.02 2.78 | -0.13 -0.04 -0.07 | 0.00 0.00 | -1.68 -1.68", "O3 | 2.25 -1.37 -0.13 | 0.20 -0.11 -0.09 | 0.00 0.07 | -1.67 -1.68", "O4 | 0.60 -1.96 -2.06 | 0.16 -0.07 -0.09 | 0.00 0.07 | -1.68 -1.68", "O5 | 2.64 -0.30 -2.59 | 0.12 0.06 -0.04 | 0.00 0.06 | -1.67 -1.70", "O6 | 1.80 -3.32 1.60 | -0.01 0.15 0.12 | 0.00 0.00 | -1.68 -1.68", "O7 | 2.80 -3.86 -0.75 | -0.06 -0.19 0.23 | 0.00 0.03 | -1.67 -1.68"]}, "curves_in_HSE06": {"columns": "x | Q in u½Å | the cell's energy in eV above its own minimum, of S_O–K_i(+1) | of S_O–K_i(0). Brackets mark a point that the curve leaves out, as one charge's electrons are changing their state there or before it, and a dash one that wasn't obtained.", "points": ["-0.34 | -2.94 | 2.648 | (3.055)", "-0.26 | -2.28 | 1.438 | (1.963)", "-0.18 | -1.59 | 0.633 | (1.206)", "-0.11 | -0.92 | 0.193 | (0.778)", "0.00 | 0.00 | 0.000 | (0.585)", "0.10 | 0.87 | 0.133 | (0.703)", "0.20 | 1.74 | 0.467 | (0.990)", "0.30 | 2.61 | 0.920 | (1.261)", "0.40 | 3.48 | 1.427 | 1.306", "0.50 | 4.36 | 1.939 | 1.139", "0.60 | 5.23 | 2.431 | 0.864", "0.70 | 6.10 | 2.899 | 0.558", "0.80 | 6.97 | 3.357 | 0.278", "0.90 | 7.84 | 3.825 | 0.076", "1.00 | 8.71 | 4.312 | 0.000", "1.14 | 9.92 | 5.062 | 0.167", "1.26 | 10.97 | 5.858 | 0.609", "1.39 | 12.11 | 6.900 | 1.394", "1.53 | 13.35 | 8.258 | 2.579"]}, "host_crystal": {"primitive_cell_Å": ["4.9192 0.0000 0.0000", "-2.4596 4.2602 0.0000", "0.0000 0.0000 5.4160"], "supercell_matrix": [[-2, 1, 0], [-2, -3, 0], [2, 1, 2]], "nearest_image_Å": 13, "means_over_directions_in_r²SCAN": {"optical_permittivity": 2.4, "static_permittivity": 4.5, "mean_longitudinal_optical_phonon_meV": 124}, "masses_of_one_band_and_valley_in_HSE06": {"electron": {"density_of_states": 0.49, "harmonic_mean": 0.49}, "hole": {"density_of_states": 4.2, "harmonic_mean": 3.0}}}, "notes_on_the_results": {"notes_with_values_in_HSE06_unless_they_name_another_method": ["At the other charge's structure S_O–K_i(+1) has a lower electronic state than the one whose values are given: by 0.09 eV in r²SCAN (net spin 0 μB).", "S_O–K_i(0) is never the lowest charge (a negative U), by at least 0.85 eV: +1 and -1 are equal at 6.26 eV from the valence band's edge.", "In HSE06, DD-r²SCAN, HISS and r²SCAN an atom moves by over 0.6 Å, so one straight vibration describes the change only roughly.", "In HISS the bound on the hole's barrier holds only on this straight line. Two parabolas with the mean relaxation energy would cross at under half that height, so a bent path may be far lower.", "A level that involves a strongly relaxed state can depend on the cell. "]}, "run_times": ["HSE06 relaxation and search for lower electronic states in our DFT code, 3 runs (145 atoms): 18 to 24 s each on one H100.", "HSE06 in our DFT code: both charges' relaxations, the points of both curves, and the searches for lower electronic states (145 atoms): 207 s on one H100.", "HSE06 relaxation of the perfect supercell, and band edges in the primitive cell, in our DFT code (144 atoms): 15 s on one H200.", "HSE06 electron–phonon couplings with the band edges in our DFT code (145 atoms): 73 s on one H100.", "DD-r²SCAN in our DFT code: both charges' relaxations, the points of both curves, and the searches for lower electronic states (145 atoms): 294 s on one H100.", "DD-r²SCAN relaxation of the perfect supercell, and band edges in the primitive cell, in our DFT code (144 atoms): 14 s on one H200.", "HISS in our DFT code: both charges' relaxations, the points of both curves, and the searches for lower electronic states (145 atoms): 277 s on one H100.", "HISS relaxation of the perfect supercell, and band edges in the primitive cell, in our DFT code (144 atoms): 24 s on one H200.", "r²SCAN in our DFT code: both charges' relaxations, the points of both curves, and the searches for lower electronic states (145 atoms): 1,246 s on 32 vCPUs (Intel Xeon Platinum 8488C).", "r²SCAN relaxation of the perfect supercell, and band edges in the primitive cell, in our DFT code (144 atoms): 10 s on 32 vCPUs (AMD EPYC)."]}